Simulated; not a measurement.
{"material": "amorphous La₀.₉Lu₀.₁O₀.₉₁N₀.₃₉ on GaP", "family": "amorphous insulators on silicon, germanium and other cubic channels", "design": {"channel": "GaP", "host": "La", "guest": "Lu", "share": 0.1, "nitrogen": 0.3}, "what": "one cell of amorphous La₀.₉Lu₀.₁O₀.₉₁N₀.₃₉", "formula": "La36Lu4N16O36", "method": "Quenched from the melt with the learned potential PET-MAD, which also gave the vibrations, and relaxed with its cell in r²SCAN (our DFT code). The gap with vibrations is from one snapshot, so its difference from the gap at rest is noisy. A gap is at Γ. It passes over one filled level for every 20 anions, and up to as many empty ones that are spread over fewer than ten atoms. The optical permittivity is from r²SCAN in VASP.", "check_against_measurements": {"summary": "This method failed its check, against internal photoemission from one group on 12 channels and photoemission from seven groups on silicon. Between channels, a change in the insulator's conduction edge over the channel's valence edge was 0.68 eV off (root mean square), where 0.5 was allowed and predicting no change gives 0.70. A change of insulator was 0.69 eV off for electrons, against 0.64, and 0.87 for holes, against 0.92. Without silica, both were about twice as far off as predicting no change. Against internal photoemission, the conduction edges of insulators other than silica lay 0.5 eV too low on silicon, on average, and 0.5 eV too high on germanium. Barriers for holes were 0.7 eV too high on average, and Al₂O₃'s and HfO₂'s on silicon 0.9 to 2.3 eV too high. Nine of the alloy channels weren't compared, SiGe among them. The channel's gap, which the barrier for electrons subtracts, is unchecked, as are the density, the permittivity and the bonds.", "properties": {}}, "caveats": ["By our own rule, a cell is partly crystallised if its cations' strongest Bragg peak is over half a perfect crystal's. Glassy ones have 0.15 to 0.4 of it, and some lie between.", "The hybrid's gaps of these glasses can miss those of real films by about 2 eV either way. Silica's is 9.9 eV against a measured 8.9 (Afanas'ev and Stesmans, 2000)."], "quench_ps": 13.8, "partly_crystallised": false, "density_g_cm3": 6.098, "optical_permittivity_zz": 4.921, "gap_ev": {"r2scan": 2.119, "hse06": 2.834, "dielectric_dependent_pbe0": 3.222, "dielectric_dependent_pbe0_with_vibrations": 3.092}, "cations": {"La": {"anions_around": 5.556, "median_bond_angstrom": 2.473}, "Lu": {"anions_around": 4.75, "median_bond_angstrom": 2.217}}, "largest_force_left_ev_angstrom": 0.056, "structure_from_learned_potential": {"lattice_angstrom": [[12.112, 0.0, 0.0], [0.0, 12.112, 0.0], [0.0, 0.0, 12.112]], "sites_fractional": [["La", 0.0877, 0.5902, 0.2822], ["La", 0.7261, 0.6278, 0.0835], ["N", 0.3717, 0.1072, 0.5815], ["N", 0.8388, 0.544, 0.4743], ["La", 0.4373, 0.9458, 0.4979], ["O", 0.7578, 0.1274, 0.9376], ["La", 0.3059, 0.6437, 0.0886], ["O", 0.118, 0.531, 0.4568], ["La", 0.0068, 0.9561, 0.7741], ["La", 0.6601, 0.9533, 0.2929], ["O", 0.9912, 0.3967, 0.6454], ["N", 0.0323, 0.3991, 0.2525], ["La", 0.0034, 0.6324, 0.5674], ["La", 0.6875, 0.197, 0.4376], ["O", 0.9659, 0.0478, 0.1189], ["N", 0.2464, 0.9079, 0.4582], ["O", 0.4831, 0.9293, 0.8879], ["La", 0.8289, 0.4281, 0.2887], ["N", 0.5305, 0.0832, 0.3803], ["N", 0.7493, 0.2484, 0.2367], ["La", 0.087, 0.4035, 0.0276], ["N", 0.8038, 0.0244, 0.4063], ["O", 0.5683, 0.9645, 0.6555], ["N", 0.8219, 0.9384, 0.6937], ["N", 0.3469, 0.4619, 0.0422], ["O", 0.1418, 0.7386, 0.1601], ["N", 0.4234, 0.4415, 0.8014], ["O", 0.6204, 0.0258, 0.1117], ["La", 0.0711, 0.3499, 0.4485], ["O", 0.2199, 0.126, 0.8679], ["La", 0.9534, 0.9511, 0.5125], ["La", 0.3528, 0.2908, 0.9261], ["La", 0.5408, 0.8516, 0.0477], ["La", 0.918, 0.1498, 0.2801], ["La", 0.2592, 0.5506, 0.8094], ["La", 0.512, 0.527, 0.947], ["N", 0.0566, 0.0935, 0.6373], ["N", 0.2598, 0.3299, 0.4881], ["O", 0.2286, 0.631, 0.6308], ["La", 0.5539, 0.342, 0.6915], ["O", 0.7429, 0.8179, 0.1532], ["La", 0.1931, 0.1059, 0.5006], ["La", 0.4171, 0.0697, 0.2077], ["O", 0.476, 0.6174, 0.4798], ["O", 0.8721, 0.2963, 0.4346], ["O", 0.6843, 0.4322, 0.0091], ["O", 0.867, 0.5993, 0.93], ["O", 0.972, 0.3122, 0.9082], ["O", 0.5143, 0.193, 0.8148], ["La", 0.3181, 0.3587, 0.2088], ["La", 0.8276, 0.719, 0.3346], ["O", 0.9096, 0.621, 0.1776], ["O", 0.6502, 0.7382, 0.9242], ["O", 0.348, 0.8708, 0.6846], ["O", 0.3008, 0.5577, 0.2798], ["O", 0.6868, 0.5851, 0.2697], ["N", 0.7153, 0.4655, 0.7079], ["Lu", 0.2117, 0.8043, 0.6033], ["O", 0.1394, 0.5887, 0.9742], ["La", 0.6926, 0.089, 0.7616], ["Lu", 0.8307, 0.3858, 0.5861], ["O", 0.1903, 0.3768, 0.8576], ["La", 0.08, 0.2594, 0.7548], ["La", 0.654, 0.5887, 0.5508], ["La", 0.1485, 0.8874, 0.2957], ["O", 0.9177, 0.8557, 0.9297], ["Lu", 0.4128, 0.2287, 0.4584], ["O", 0.7282, 0.2322, 0.6384], ["O", 0.2025, 0.2618, 0.08], ["O", 0.3236, 0.1922, 0.3084], ["La", 0.6475, 0.2294, 0.0748], ["N", 0.664, 0.7371, 0.6685], ["La", 0.8163, 0.4238, 0.8688], ["N", 0.0435, 0.8085, 0.6686], ["La", 0.8136, 0.9762, 0.0378], ["O", 0.2471, 0.9884, 0.1511], ["O", 0.3851, 0.6755, 0.9002], ["O", 0.4803, 0.8629, 0.2439], ["O", 0.5139, 0.6611, 0.1088], ["La", 0.0053, 0.7091, 0.0251], ["La", 0.7999, 0.7434, 0.7995], ["La", 0.516, 0.68, 0.3058], ["La", 0.1427, 0.0894, 0.0422], ["N", 0.0037, 0.7577, 0.4083], ["La", 0.4956, 0.782, 0.7694], ["O", 0.0568, 0.0471, 0.3685], ["O", 0.6592, 0.7915, 0.4193], ["O", 0.4523, 0.2373, 0.1035], ["Lu", 0.696, 0.8821, 0.5771], ["La", 0.3114, 0.5187, 0.4908], ["O", 0.5471, 0.3366, 0.496], ["La", 0.3815, 0.0511, 0.7672]]}, "structure_after_r2scan": {"lattice_angstrom": [[12.429, -0.18, 0.341], [-0.18, 11.574, 0.333], [0.341, 0.333, 12.327]], "sites_fractional": [["La", 0.0748, 0.5813, 0.2819], ["La", 0.7365, 0.6125, 0.0841], ["N", 0.3771, 0.1067, 0.5691], ["N", 0.8278, 0.5581, 0.4753], ["La", 0.4478, 0.9389, 0.4954], ["O", 0.7515, 0.1803, 0.933], ["La", 0.2956, 0.65, 0.0892], ["O", 0.1011, 0.5236, 0.4582], ["La", 0.9849, 0.9605, 0.7556], ["La", 0.6688, 0.9701, 0.2918], ["O", 0.9821, 0.3991, 0.6486], ["N", 0.0503, 0.3715, 0.2639], ["La", 0.9998, 0.6329, 0.5678], ["La", 0.699, 0.1818, 0.4663], ["O", 0.9602, 0.068, 0.1194], ["N", 0.2603, 0.8977, 0.4513], ["O", 0.524, 0.9438, 0.8779], ["La", 0.8139, 0.4313, 0.3089], ["N", 0.5426, 0.0892, 0.3721], ["N", 0.7642, 0.2456, 0.2491], ["La", 0.0906, 0.399, 0.0162], ["N", 0.7929, 0.9987, 0.4401], ["O", 0.5746, 0.9763, 0.6394], ["N", 0.7977, 0.9276, 0.7306], ["N", 0.3158, 0.4585, 0.0552], ["O", 0.1251, 0.7404, 0.1544], ["N", 0.4308, 0.454, 0.8125], ["O", 0.6472, 0.0301, 0.1034], ["La", 0.0609, 0.3292, 0.4713], ["O", 0.2261, 0.1265, 0.8588], ["La", 0.9638, 0.9548, 0.4996], ["La", 0.3474, 0.2875, 0.9379], ["La", 0.5692, 0.8508, 0.0411], ["La", 0.9445, 0.179, 0.2649], ["La", 0.2706, 0.566, 0.8122], ["La", 0.5084, 0.5276, 0.9627], ["N", 0.0616, 0.1163, 0.6217], ["N", 0.2605, 0.3288, 0.4651], ["O", 0.2159, 0.6268, 0.6298], ["La", 0.5562, 0.3562, 0.6998], ["O", 0.7602, 0.8195, 0.0987], ["La", 0.208, 0.1048, 0.4868], ["La", 0.4134, 0.0609, 0.2036], ["O", 0.4621, 0.6184, 0.4727], ["O", 0.8648, 0.3008, 0.4524], ["O", 0.6777, 0.4278, 0.0181], ["O", 0.8693, 0.5861, 0.9397], ["O", 0.9833, 0.2942, 0.9061], ["O", 0.498, 0.1967, 0.8051], ["La", 0.2651, 0.3447, 0.2244], ["La", 0.8275, 0.726, 0.338], ["O", 0.9041, 0.6088, 0.1866], ["O", 0.6371, 0.7001, 0.9163], ["O", 0.3465, 0.8622, 0.6912], ["O", 0.2748, 0.5668, 0.2802], ["O", 0.6817, 0.5808, 0.2751], ["N", 0.7302, 0.4785, 0.731], ["Lu", 0.2123, 0.8072, 0.6082], ["O", 0.1382, 0.6023, 0.9668], ["La", 0.667, 0.0804, 0.7858], ["Lu", 0.824, 0.3939, 0.6013], ["O", 0.1949, 0.3851, 0.8547], ["La", 0.0928, 0.2639, 0.7532], ["La", 0.6355, 0.5928, 0.5342], ["La", 0.1554, 0.879, 0.2979], ["O", 0.9983, 0.9147, 0.9471], ["Lu", 0.4307, 0.2375, 0.4472], ["O", 0.7181, 0.2353, 0.6548], ["O", 0.1851, 0.2386, 0.0765], ["O", 0.3291, 0.1771, 0.3148], ["La", 0.6453, 0.2358, 0.1006], ["N", 0.6457, 0.7254, 0.6595], ["La", 0.8139, 0.3835, 0.8824], ["N", 0.0398, 0.8147, 0.6547], ["La", 0.8316, 0.0059, 0.0187], ["O", 0.2552, 0.9744, 0.1427], ["O", 0.3873, 0.6858, 0.9109], ["O", 0.5031, 0.8714, 0.2338], ["O", 0.5054, 0.6601, 0.1126], ["La", 0.0036, 0.7176, 0.0188], ["La", 0.7735, 0.6867, 0.7845], ["La", 0.5164, 0.68, 0.2986], ["La", 0.1372, 0.054, 0.027], ["N", 0.9985, 0.7663, 0.403], ["La", 0.5008, 0.786, 0.7729], ["O", 0.0664, 0.0506, 0.3576], ["O", 0.6525, 0.7857, 0.4137], ["O", 0.4544, 0.2278, 0.0912], ["Lu", 0.7072, 0.8897, 0.5837], ["La", 0.2923, 0.5275, 0.4783], ["O", 0.5617, 0.3421, 0.5045], ["La", 0.376, 0.0552, 0.7536]]}, "run_times": ["r²SCAN and HSE06 on the channel's crystal in our DFT code (8 atoms): 15 s on 16 vCPUs (AMD EPYC).", "melt, quench and vibrations of the glass with PET-MAD, 6 runs (92 atoms): 1,698 to 2,398 s each on 4 vCPUs (AMD EPYC).", "r²SCAN relaxation of the glass in our DFT code, 6 runs (92 atoms): 297 to 1,045 s each on 16 vCPUs (AMD EPYC).", "levels of the glass in our DFT code, once with HSE06 and twice with dielectric-dependent PBE0, 6 runs (92 atoms): 598 to 1,269 s each on 16 vCPUs (AMD EPYC, Intel Xeon).", "melt and quench of the insulator on the channel with PET-MAD, 10 runs (209 atoms): 446 to 1,494 s each on 16 vCPUs (AMD EPYC, Intel Xeon).", "r²SCAN relaxation of the stack in our DFT code, 10 runs (209 atoms): 234 to 808 s each on 16 vCPUs (AMD EPYC, Intel Xeon)."]}